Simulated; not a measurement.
{"film": "amorphous In–Ga–Zn oxide (In:Ga:Zn = 3:2:1)", "defect": "an oxygen vacancy", "method": "Plane-wave PAW DFT in VASP 6.6.1, with the potentials In_d, Ga_d_GW, Zn, O and H, at 450 eV, in a periodic amorphous cell of about 72 metal atoms, made self-consistent at the one k-point (¼, ¼, ¼). Each run begins with a rough one in PBEsol, which in a charged cell gives a BRMIX warning, as it starts from neutral atoms. Every run is a single point at a structure that r²SCAN relaxed in our DFT code, in a cell that a learned potential had quenched. A defect's structure is a minimum from a search about one site. It needn't be the lowest there, nor its charge the stable one. The cell has one defect for about 100 O, and a uniform background cancels any charge. Its O are matched to the perfect film's by the least movement, which also names any vacant site, and a distance from the defect is from the nearest of that site and its H. r²SCAN and LAK are meta-GGAs, and HSE06 is a screened hybrid. A shift is a core electron's binding energy, as XPS sees it, less its element's mean in the perfect cell. An initial-state shift has no hole, and is that of the depth of r²SCAN's 1s level, for the metals too. A shift with the hole comes from the cost in total energy of taking an electron from one atom's O 1s, In 3d, Ga 2p or Zn 2p shell and out of the cell, while the valence electrons relax, without spin, and the atoms and the other core electrons are held. That cost less the 1s level's depth is set against its mean over eight O, or two atoms of that metal, drawn at random from the perfect cell, and the difference is added to the initial-state shift. A defect's cell is aligned with the perfect one on the levels of the half of the atoms that lie furthest from the defect. The atoms described are any hydroxyl's O, the nearest metal to any H on metal and, where electrons are trapped, the nearby metal or pair of metals whose spheres gain most s electrons in r²SCAN. Beside an H, those must also match the metals that hold the electrons in our DFT code. If that leaves no O or no metal, the most changed one is added, which is that within 4 Å whose 1s level the defect moves most, up or down. In, Ga and Zn count as bonded to O within 2.65, 2.35 and 2.5 Å, and to H within 2.45, 2.2 and 2.25, and H to O within 1.3.", "film's_making": "The film is modelled by 8 cubic, periodic and stoichiometric cells of 174 atoms, with no surface and no hydrogen of their own. A learned potential cooled each from a melt, at 10 K/ps from 1,900 to 700 K, at no pressure. r²SCAN relaxed the cells to zero pressure, though a cube keeps a shear stress of about 1 GPa, and aged them: it put a vacancy (neutral, and +2) or a proton at each O, or a hydride beside each metal atom, relaxed, undid that and relaxed again, and kept any form that was over 0.04 eV lower with no O–O or metal–metal bond. A wider search can still find lower ones. A sputtered or ALD film isn't made so, and its structure may differ.", "known_errors": "An initial-state shift can have the wrong sign beside a defect: in our first 450 or so defects, r²SCAN's hole added 0.4 to 1.0 eV at a hydroxyl, and took 0.3 to 1.0 eV from a metal with trapped electrons, 0.2 ± 0.1 from a hydride's metal and 0.1 ± 0.2 from an O beside a vacancy. Beside a charged defect that was alone, with no free carriers, the shifts would be roughly 0.2 eV higher for each positive charge and lower for each negative one, which can be 100% of them, and that isn't added. The few drawn atoms leave the zero of the shifts with a hole unsure by about 0.04 eV, or 8% of a shift of 0.5 eV. In five defects' cells, a cutoff of 600 eV or four k-points moved r²SCAN's shifts by at most 0.01 eV, or 2% of their mean size. Between gases, such shifts were within about 5% of those of PySCF with all electrons, though each metal had only two or three gases. No larger cell was tried, and no second code has repeated a film.", "lab_check": "Against hydroxyls' measured O 1s shifts in eight crystalline hydroxides and oxyhydroxides, r²SCAN's were 14% (0.16 eV) off on average, mostly too small, which passes our bar of 25%. LAK's and HSE06's were 12% off. In amorphous InGaZnO₄, ZnGa₂O₄ and ZnAl₂O₄, seven separations of O 1s from a metal's line, less the same in that metal's own oxide, were 92% (0.23 eV) off in r²SCAN, which misses that bar, though the sources themselves scatter by 0.1 to 0.3 eV. The shifts of metal–metal bonds in GaSe and InSe had the right sign and were 33% too small, but are too few for a test. No shift at a vacancy or a hydride was checked.", "series": "XPS shifts: oxygen vacancies in amorphous In–Ga–Zn oxide (In:Ga:Zn = 3:2:1)", "cell": {"name": "cell 5, site 117", "atoms_with_no_defect": "In36 Ga24 Zn12 O102", "side_Å": 12.98, "film's_density_g/cm³": 6.15}, "charge": "+2", "metals_about_the_vacant_site_in_the_perfect_film": "In2GaZn", "atoms_within_4_Å_of_the_defect_or_described_below,_by_their_numbers_in_this_cell,_xyz_in_Å": "the vacant site: 0.00 0.00 0.00; O 101: -0.31 1.39 0.49; O 113: 0.84 -1.22 0.38; Ga 47: -0.65 -1.87 -0.48; In 0: -0.75 -0.27 1.96; Zn 70: -1.53 1.15 -1.01; In 35: 1.82 1.08 0.54; O 83: -1.58 -0.66 -1.79; O 85: -1.86 -1.70 0.90; O 76: 1.17 0.09 2.68; O 105: 0.87 0.31 -3.19; In 5: 2.17 -1.70 2.02; O 147: 3.46 -0.24 0.91; Ga 43: -0.76 -0.48 -3.52; O 102: -2.51 0.87 2.50; O 145: 2.77 2.13 -1.10; O 133: -1.25 2.34 -2.55; In 34: -2.06 2.70 1.47; O 171: -3.02 2.16 -0.27; O 91: -0.95 -3.47 -1.23; O 162: 1.94 2.66 2.07; O 172: 1.54 -2.67 -2.40; Ga 37: 2.10 -1.10 -3.20", "atoms": [{"line": "O 1s of atom 83", "is": "the most changed O within 4 Å", "neighbours_(and_how_many_O_each_metal_has)": "Ga at 1.93 Å (4 O), Zn at 1.97 Å (4 O), Ga at 2.00 Å (4 O), In at 2.21 Å (5 O)", "from_the_defect_Å": 2.47, "in_the_perfect_film": "Ga at 1.89 Å (4 O), Zn at 2.05 Å (5 O), Ga at 2.08 Å (5 O), In at 2.14 Å (5 O)", "moved_from_there_Å": 0.19, "initial-state_shift_in_r²SCAN_eV": 1.27, "of_which_the_change_from_the_perfect_film_eV": 0.85, "shift_with_the_hole_eV": {"r²SCAN": 1.28, "LAK": 1.29, "HSE06": 1.32}}, {"line": "In 3d of atom 35", "is": "the most changed metal within 4 Å", "neighbours": "O at 2.14, 2.15, 2.16, 2.20, 2.45 and 2.51 Å; nearest metal In at 3.17 Å", "from_the_defect_Å": 2.19, "in_the_perfect_film": "O at 2.08, 2.11, 2.13, 2.17 and 2.23 Å; nearest metal Zn at 3.10 Å", "moved_from_there_Å": 0.38, "initial-state_shift_in_r²SCAN_eV": 0.42, "of_which_the_change_from_the_perfect_film_eV": 0.44, "shift_with_the_hole_eV": {"r²SCAN": 0.35, "LAK": 0.39, "HSE06": 0.38}}], "other_atoms_within_4_Å": {"columns": "the atom (and its neighbours), its distance from the defect in Å, its initial-state shift in r²SCAN, and the change in that from the perfect film, in eV", "rows": ["O 101 (In3Zn, was In3Zn2) 1.50 0.09 0.52", "O 113 (In3Ga) 1.53 0.04 0.13", "Ga 47 (4 O, was 5 O) 2.04 0.14 0.03", "In 0 (6 O) 2.12 -0.19 0.19", "Zn 70 (4 O, was 5 O) 2.17 0.19 0.37", "O 85 (In2Ga, was In2Ga2) 2.67 -0.25 -0.10", "O 76 (In4, was In3) 2.92 0.02 0.05", "O 105 (Ga2Zn) 3.32 0.43 0.14", "In 5 (5 O, was 4 O) 3.42 0.39 0.15", "O 147 (In4, was In3) 3.58 0.12 0.24", "Ga 43 (4 O) 3.64 0.30 0.24", "O 102 (In2GaZn) 3.65 0.36 0.44", "O 145 (In2Ga) 3.66 0.07 0.10", "O 133 (In2Zn2) 3.68 0.28 0.23", "In 34 (6 O) 3.70 -0.46 -0.13", "O 171 (In2Zn, was In2GaZn) 3.72 -0.57 -0.33", "O 91 (Ga2Zn) 3.80 0.00 0.03", "O 162 (In2GaZn) 3.89 0.51 0.29", "O 172 (InGa2) 3.91 -0.15 0.03", "Ga 37 (4 O) 3.99 -0.15 -0.10"]}, "initial-state_shifts_in_r²SCAN_of_the_cell's_101_O": {"mean_change_from_the_perfect_film_of_the_14_within_4_Å_eV": 0.19, "greatest_eV": {"here": 1.27, "at_the_same_sites_in_the_perfect_film": 0.63}, "number_over_+0.8_eV": {"here": 2, "at_the_same_sites_in_the_perfect_film": 0}}, "rough_addition_to_the_shifts_beside_the_defect_if_it_were_alone,_with_no_background_or_free_carriers,_as_a_point_charge_in_the_film's_calculated_static_permittivity_eV": 0.37, "mean_seconds_for_one_hole_on_16_vCPUs,_with_the_last_two_starting_from_r²SCAN's_orbitals": {"the start in PBEsol": 358, "r²SCAN": 436, "LAK": 526, "HSE06": 3298}, "run_times": ["r²SCAN ground state, with core levels and field gradients, in VASP, 2 runs (173 to 174 atoms): 596 to 616 s each on 16 vCPUs (Intel Xeon).", "single points with a core hole in r²SCAN, then LAK, then HSE06, in VASP, 2 runs (173 atoms): 3,345 to 5,896 s each on 16 vCPUs (AMD EPYC, Intel Xeon).", "LAK ground state, with core levels and field gradients, in VASP (173 atoms): 942 s on 16 vCPUs (AMD EPYC).", "HSE06 ground state, with core levels and field gradients, in VASP (173 atoms): 2,926 s on 16 vCPUs (Intel Xeon)."]}